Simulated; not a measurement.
{"formula": "Fe2Rh3", "space_group": "C2/m", "property": "relaxed structure and formation energy", "method": {"name": "r²SCAN", "program": "dft", "known_error": "On magnetic metals in our tests, it missed measured formation enthalpies by 0.08 eV per atom and volumes by 2% on average. Its competing phases and elements may have used any of our builds. Put on one zero, their energies agreed within 0.13 meV per atom in nine of ten, but about one magnetic run in fifty ended in another state."}, "notes": ["A learned potential took the relaxation's first steps, and DFT finished it. No distortion of lower symmetry was looked for, except any that an order of spins or orbitals brings, so the crystal may be unstable against one.", "The hull is built from a list of measured and predicted phases of these elements, in the same method. Most of those were relaxed by a learned potential and then loosely by DFT, which in a few left the potential's cell as it was.", "In our tests the cohesive energies of 22 transition metals missed by 0.4 eV per atom on average, and a compound carries its elements' errors in proportion.", "The states at the Fermi level are averaged over about 0.1 eV.", "A label such as Rh1 counts that element's sites, in the structure's order.", "The formation energy is relative to ferromagnetic bcc Fe and fcc Rh.", "Our list of phases has no other structure of this formula, so none was compared.", "r²SCAN puts the magnetic metals Cr, Fe and Co too low in energy beside many of their compounds, so one that has been made can seem unstable, most of all where that element is among its competing phases. In our tests, the formation energies of CoSb, Co₂P, Zr₂Co, HfCo₂, FeGe, FeSi and Cr₃Si lay about 0.1 to 0.2 eV per atom above measured ones, but those of Pt's alloys with Cr or Fe (CrPt₃, FePt, FePt₃ and Fe₃Pt) lay about as far below.", "r²SCAN can give a metal moments that are too large, or that the real one lacks, and can choose the wrong order."], "structure": {"cell": {"a": 8.87, "b": 2.705, "c": 6.376, "beta": 119.22}, "sites": [["Fe", "4i", 0.4052, 0, 0.6053], ["Rh", "2a", 0, 0, 0], ["Rh", "4i", 0.2015, 0, 0.7861]], "relaxed_in": "r²SCAN", "before_relaxation": {"source": "a calculated one from the Alexandria database", "space_group": "C2/m", "cell": {"a": 8.852, "b": 2.707, "c": 6.494, "beta": 120.41}, "sites": [["Fe", "4i", 0.3982, 0, 0.5992], ["Rh", "2a", 0, 0, 0], ["Rh", "4i", 0.1958, 0, 0.7871]]}}, "values": {"formation_energy_eV_per_atom": -0.07, "energy_above_hull_meV_per_atom": 120, "cohesive_energy_eV_per_atom": 5.2, "band_gap_eV": 0.0, "states_at_fermi_level_per_eV_per_atom": 0.96, "unenhanced_sommerfeld_coefficient_mJ_per_K2_per_mol_of_atoms": 2.26, "density_g_per_cm3": 10.46, "volume_Å3_per_atom": 13.35, "magnetic_order": "antiferromagnetic", "kind_of_order_is_decided_in_this_method": true, "net_moment_μB_per_formula_unit": 0.0, "dimensions_of_bonding": 3, "is_polar": false, "nearest_neighbours_Å": {"Fe–Rh": 2.57}, "neighbours": {"Fe": "7 Rh at 2.57 to 2.67 Å and 5 Fe (1 at 2.61, 2 at 2.71 and 2 at 2.76 Å) [cuboctahedron]", "Rh1": "4 Fe at 2.61 Å and 8 Rh (4 at 2.68, 2 at 2.71 and 2 at 2.73 Å) [cuboctahedron]", "Rh2": "5 Fe (1 at 2.57, 2 at 2.58 and 2 at 2.67 Å) and 7 Rh at 2.68 to 2.78 Å [cuboctahedron]"}, "lowest_mixture_of_other_formulas": [{"formula": "FeRh", "space_group": "Pm-3m", "share_of_atoms": 0.733, "formation_energy_eV_per_atom": -0.235, "structure_is_from": "the Materials Project"}, {"formula": "FeRh7", "space_group": "Fm-3m", "share_of_atoms": 0.267, "formation_energy_eV_per_atom": -0.065, "structure_is_from": "Alexandria"}], "energy_above_that_mixture_meV_per_atom": 120}, "run_times": {"relaxation_and_ground_state": ["The learned potential PET-OMat, first guess at the structure, which DFT may not use (5 atoms): 10 s on 4 vCPUs (AMD EPYC).", "r²SCAN single point, 9 runs (5 atoms): from 12 s (144 k-points, spin-polarised) to 44 s (735 k-points, spin-polarised, light settings) on 4 vCPUs (Intel Xeon), summing to 4.1 min.", "r²SCAN single point, 12 runs (spin-polarised): from 8 s (5 atoms, 1,344 k-points) to 34 s (10 atoms, 756 k-points) on 16 vCPUs, summing to 3.5 min.", "r²SCAN relaxation, 5 runs (spin-polarised): from 9 s (5 atoms, 675 k-points, 9 steps) to 48 s (10 atoms, 270 k-points, 8 steps) on 16 vCPUs, summing to 2.2 min.", "r²SCAN single point with band energies (10 atoms, 756 k-points, bands at 452 k-points, spin-polarised): 90 s on 16 vCPUs (Intel Xeon).", "Together these used 2.2 vCPU-hours."]}}